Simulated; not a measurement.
{"formula": "AgMnSeF2", "space_group": "P4/mmm", "property": "plasma frequency and Fermi velocity", "method": {"name": "r²SCAN", "program": "The DFT code and BoltzTraP2 26.3.1", "known_error": "In our tests on 28 metals, its plasma frequencies missed the measured ones by 13% in the median and were mostly too high, most of all in the magnets Fe and FeSn, at 1.7 and 2.6 times the measured."}, "notes": ["BoltzTraP2 interpolated the bands from 245 irreducible k-points. The sums over the Fermi surface are at 300 K, without spin–orbit coupling. The plasma frequency is Drude's, unscreened. All electrons are taken to have one mean free path λ, which isn't calculated. Correlations that make electrons heavier are left out.", "These are the figures of the magnetic order that is given, and can change much with that order.", "The remaining notes are on the crystal's structure and ground state.", "Without a U, r²SCAN can turn an insulating oxide or halide with moments into a metal.", "r²SCAN can give a metal moments that are too large, or that the real one lacks, and can choose the wrong order."], "structure": {"cell": {"a": 3.875, "c": 5.474}, "sites": [["Ag", "1a", 0, 0, 0], ["Mn", "1d", 0.5, 0.5, 0.5], ["Se", "1c", 0.5, 0.5, 0], ["F", "2e", 0, 0.5, 0.5]], "relaxed_in": "r²SCAN", "starting_structure": "a calculated one from the Alexandria database"}, "values": {"plasma_frequency_eV": 4.29, "rms_fermi_velocity_1e5_m_per_s": 7.12, "resistivity_times_mean_free_path_1e-16_ohm_m2": 19.7, "lowest_plasma_frequency_eV": 2.76, "highest_plasma_frequency_eV": 4.88, "resistivity_times_mean_free_path_along_best_axis_1e-16_ohm_m2": 15.7, "resistivity_times_mean_free_path_along_worst_axis_1e-16_ohm_m2": 40.1, "spin_polarisation_of_current_percent": 35}, "ground_state": {"method": "r²SCAN", "program": "dft", "energy_above_hull_meV_per_atom": 95, "magnetic_order": "ferromagnetic"}, "notes_on_the_results": {"notes": ["The plasma frequency is 4.88 eV in the ab plane and 2.76 along c, with a root mean square of 4.29.", "The resistivity times λ is 15.7 × 10⁻¹⁶ Ω m² in the ab plane and 40.1 along c, with a harmonic mean of 19.7.", "The mean plasma frequency is 3.53 eV for the majority spin and 2.44 eV for the minority spin, which add in squares. In these sums the two spins have 0.18 and 0.05 states per eV and atom, with root-mean-square velocities of 6.62 and 8.64 × 10⁵ m/s. With one relaxation time, the current's spin polarisation is 35%, in favour of the majority spin."]}, "run_times": {"this_property": ["r²SCAN single point with band energies (5 atoms, 1,296 k-points, bands at 100 k-points, spin-polarised): 37 s on 4 vCPUs (AMD EPYC).", "r²SCAN single point with band energies, 2 runs (5 atoms, 1,296 k-points, spin-polarised): 12 s (bands at 245 k-points) and 15 s (bands at 320 k-points) on 16 vCPUs (AMD EPYC).", "BoltzTraP2, band interpolation and Boltzmann transport, 2 runs (5 atoms): 11 s (3 bands, 100 irreducible k-points) and 12 s (4 bands, 245 irreducible k-points) on 4 vCPUs (AMD EPYC).", "Together these used 11 vCPU-minutes."]}}